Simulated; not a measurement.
{"formula": "Sr3SF3", "space_group": "R-3", "property": "orbital make-up of the electronic states", "method": {"name": "r²SCAN, with Löwdin's projections of the states", "program": "our DFT code", "known_error": "In our tests on 61 crystals, our DFT code and VASP agreed within 0.05 eV on a centre and 1 point on a share nine times in ten, but another choice of orbitals often changes a share by 10 to 60% of itself, and typically moves a centre by 0.1 eV, or by 0.3 for an early metal's d and 0.7 for a metal's p."}, "notes": ["Our DFT code projects the states on free atoms' orbitals, made orthogonal by Löwdin's method, and our own script averages over energy, so counts and shares are approximate.", "A shell's centre is the mean energy of the middle 80% of its filled states, over all its element's atoms, and its marks are the means around their 10% and 90% points. Its count includes its share of the bonds, so a formally empty shell has one too.", "What a shell has below the lowest energy that is counted, as in the 2s bands of N, O and F, is left out, so its count can be short.", "Energies are from the valence-band top, and states are counted down to −12 eV. A shell may have gaps between its marks, so its centre is a mean and needn't be a level. Weight in a distant band can pull a mark far out, and the centre too.", "The shares of the highest filled and the lowest empty state are means over any states that are degenerate with them. Those within 0.3 eV can differ, since a flatter band nearby can outweigh that state.", "The empty d shell of Sr is projected on for the shares, and not for the counts.", "The d shell of Sr is wide enough to take in part of the neighbours' states, so its weight in the filled states can be too high.", "The remaining notes are on the crystal's structure and ground state.", "The gap in r²SCAN is typically 20 to 30% too narrow, by our tests."], "caution": "Some of these results are doubtful; see the notes after them.", "values": {"filled_shells": {"S 3p": {"electrons_per_atom": 5.4, "centre_eV": -3.73, "lower_mark_eV": -4.0, "upper_mark_eV": -3.3}, "F 2p": {"electrons_per_atom": 5.8, "centre_eV": -7.23, "lower_mark_eV": -7.6, "upper_mark_eV": -6.8}}, "shares_within_0.3_eV_of_the_valence_band_top_percent": {"Sr 4d": 52, "F 2p": 3, "S 3p": 3, "the rest": 43}, "shares_within_0.3_eV_of_the_conduction_band_bottom_percent": {"Sr 4d": 60, "F 2p": 4, "S 3p": 2, "the rest": 34}, "shares_of_the_highest_filled_state_percent": {"Sr 4d": 57, "F 2p": 3, "S 3p": 3, "the rest": 38}, "shares_of_the_lowest_empty_state_percent": {"Sr 4d": 43, "S 3p": 6, "F 2p": 1, "the rest": 50}}, "structure": {"cell": {"a": 7.192, "c": 20.649}, "sites": [["Sr", "18f", -0.0002, 0.3307, 0.4142], ["S", "6c", 0, 0, 0.1666], ["F", "18f", -0.0006, 0.3344, 0.6268]], "relaxed_in": "r²SCAN", "starting_structure": "a calculated one from the Alexandria database"}, "ground_state": {"method": "r²SCAN", "program": "our DFT code", "energy_above_hull_meV_per_atom": 60, "magnetic_order": "none"}, "notes_on_the_results": {"notes": ["The rest of the states lies in shells that aren't named, such as most elements' outer s, or in no orbital, as between the atoms. At the valence-band top and lowest empty state it is so large that the named shells are a poor description. Most metals' empty p shells aren't projected on, so their neighbours' counts and shares take in part of that weight."]}, "run_times": {"this_property": ["Our DFT code, r²SCAN single point with density of states, 2 runs (14 atoms, 5×5×5 k-mesh, 10×10×10 k-mesh for the density of states): 28 to 29 s each on 16 vCPUs (AMD EPYC).", "Of these, the runs added for the analysis of the shells (methods run: r²SCAN) used 7.7 vCPU-minutes.", "Of these, the runs added for the analysis of the band edges (methods run: r²SCAN) used 7.5 vCPU-minutes.", "A calculation may also rest on runs that weren't added for it."]}}